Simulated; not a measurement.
{"formula": "LiMgPO4", "space_group": "Pnma", "property": "relaxed structure and ground state", "method": {"name": "BLYP", "program": "dft", "in_general": "The crystal is relaxed with density functional theory in a plane-wave PAW code, using BLYP, a GGA functional, with spin. DFT starts from a learned potential's guess (PET-MAD or PET-OMat) where that lies near the starting structure, and from the starting structure too where the guess goes far. A few collinear magnetic orders are tried wherever a moment survives, and the relaxation keeps the starting symmetry unless such an order lowers it. All this is at 0 K, for perfectly ordered crystals, without zero-point energy, spin–orbit coupling, a Hubbard U or long-range dispersion forces."}, "values": {"volume_Å3_per_atom": 10.56, "density_g_per_cm3": 2.83, "formation_energy_eV_per_atom": -2.621, "band_gap_eV": 5.46, "least_direct_gap_eV": 5.46, "magnetic_order": "none"}, "structure": {"cell": {"a": 10.325, "b": 6.007, "c": 4.768}, "sites": [["Li", "4a", 0, 0, 0], ["Mg", "4c", 0.2211, 0.25, 0.482], ["P", "4c", 0.4045, 0.25, 0.9177], ["O", "4c", 0.0457, 0.25, 0.6978], ["O", "4c", 0.3975, 0.25, 0.2406], ["O", "8d", 0.1661, 0.5447, 0.2806]], "relaxed_in": "BLYP", "starting_structure": "a measured one from the Crystallography Open Database", "before_relaxation": {"space_group": "Pnma", "cell": {"a": 10.147, "b": 5.909, "c": 4.692}, "sites": [["Li", "4a", 0, 0, 0], ["Mg", "4c", 0.2217, 0.25, 0.482], ["P", "4c", 0.4048, 0.25, 0.9169], ["O", "4c", 0.0463, 0.25, 0.6986], ["O", "4c", 0.3983, 0.25, 0.241], ["O", "8d", 0.1664, 0.5442, 0.2804]]}}, "measured": ["Measured at an unlisted temperature: a = 10.147 Å, b = 5.909 Å and c = 4.692 Å (Journal of Crystallographic and Spectroscopic Research 12, 99, 1982; COD 1530053). The relaxed volume is 5.1% larger. In the measured cell, the relaxed fractional coordinates put every atom within 0.01 Å of its measured place."], "notes_on_the_results": {"notes": ["Relaxed LiMgPO₄: space group Pnma, 28 atoms in the primitive cell, 10.56 Å³ per atom, 2.83 g/cm³", "Neighbours: Li has 6 O (2 at 2.13, 2 at 2.19 and 2 at 2.21 Å) [LiO₆ octahedron, angles 71 to 109°]. Mg has 6 O at 2.08 to 2.21 Å [MgO₆ octahedron, angles 68 to 116°]. P has 4 O (1 at 1.54, 1 at 1.56 and 2 at 1.57 Å). O1 has 1 P at 1.56 Å, 1 Mg at 2.08 Å and 2 Li at 2.13 Å. O2 has 1 P at 1.54 Å, 1 Mg at 2.15 Å and 2 Li at 2.21 Å. O3 has 1 P at 1.57 Å, 2 Mg at 2.09 and 2.21 Å and 1 Li at 2.19 Å. The shortest Li–Li distance is 3.00 Å, Li–Mg 3.25 Å and Mg–Mg 3.88 Å.", "Formation energy: −2.621 eV per atom, from bcc Li (space group Im-3m), hcp Mg (space group P6_3/mmc), black P (space group Cmce; measured enthalpies start from red P or else from white P, which lies higher) and O₂ molecules.", "Magnetism: no moments survive from a start with parallel spins.", "Band gap (BLYP): 5.46 eV, direct, at Γ."]}, "run_times": {"this_calculation": ["The learned potential PET-MAD, first guess at the structure, which DFT may not use (28 atoms): 13 s on 4 vCPUs (AMD EPYC).", "BLYP single point, 2 runs (28 atoms): 8 s (36 k-points, spin-polarised) and 11 s (120 k-points) on 4 vCPUs (AMD EPYC).", "BLYP relaxation (28 atoms, 36 k-points, 7 steps): 31 s on 4 vCPUs (Intel Xeon).", "BLYP single point with band energies (28 atoms, 36 k-points, bands at 72 k-points): 16 s on 16 vCPUs (AMD EPYC).", "BLYP single point with band energies (28 atoms, 36 k-points, bands at 4 k-points): 20 s on 4 vCPUs (Intel Xeon).", "Together these used 9.8 vCPU-minutes."]}}